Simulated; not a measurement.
{"formula": "LaIr3", "space_group": "R-3m", "property": "relaxed structure and ground state", "method": {"name": "r²SCANh", "program": "dft", "in_general": "The crystal is relaxed with density functional theory in a plane-wave PAW code, using r²SCANh, a hybrid of r²SCAN with a tenth of exact exchange, with spin. DFT starts from a learned potential's guess (PET-MAD or PET-OMat) where that lies near the starting structure, and from the starting structure too where the guess goes far. A few collinear magnetic orders are tried wherever a moment survives, and the relaxation keeps the starting symmetry unless such an order lowers it. All this is at 0 K, for perfectly ordered crystals, without zero-point energy, spin–orbit coupling, a Hubbard U or long-range dispersion forces. Here r²SCAN relaxes each crystal first and searches its magnetic orders. r²SCANh then relaxes it again on a coarser k-mesh, and its energy is corrected to the usual mesh by the change that r²SCAN shows between the two. That leaves an error of about 2 meV per atom in an insulator, and up to 20 in a metal. Where both functionals give a crystal no moments and a gap of over 0.15 eV, and r²SCAN shows that the coarser mesh displaces its structure, that is corrected in the same way."}, "notes": ["r²SCANh began from r²SCAN's result, and ran on a coarser k-mesh. Its energy is corrected to the usual mesh by the change that r²SCAN shows between the two, which in a metal leaves it uncertain by 5 to 20 meV per atom."], "structure": {"cell": {"a": 5.372, "c": 26.51}, "sites": [["La", "3a", 0, 0, 0], ["La", "6c", 0, 0, 0.1393], ["Ir", "3b", 0, 0, 0.5], ["Ir", "6c", 0, 0, 0.3314], ["Ir", "18h", 0.1641, 0.8359, 0.4133]], "relaxed_in": "r²SCANh", "starting_structure": "a calculated one from the Materials Project", "before_relaxation": {"space_group": "R-3m", "cell": {"a": 5.393, "c": 26.583}, "sites": [["La", "3a", 0, 0, 0], ["La", "6c", 0, 0, 0.1396], ["Ir", "3b", 0, 0, 0.5], ["Ir", "6c", 0, 0, 0.3313], ["Ir", "18h", 0.1641, 0.8359, 0.4134]]}}, "values": {"volume_Å3_per_atom": 18.4, "density_g_per_cm3": 16.14, "formation_energy_eV_per_atom": -0.614, "band_gap_eV": 0.0, "magnetic_order": "none"}, "notes_on_the_results": {"notes": ["Relaxed LaIr₃: space group R-3m, 12 atoms in the primitive cell, 18.40 Å³ per atom, 16.14 g/cm³", "Neighbours: La1 has 18 Ir (6 at 3.10 and 12 at 3.42 Å) and 2 La at 3.69 Å. La2 has 12 Ir (6 at 3.11, 3 at 3.18 and 3 at 3.41 Å) and 4 La (3 at 3.42 and 1 at 3.69 Å). Ir1 has 6 Ir at 2.76 Å and 6 La at 3.18 Å [icosahedron]. Ir2 has 9 Ir (3 at 2.60, 3 at 2.65 and 3 at 3.10 Å) and 3 La at 3.10 Å. Ir3 has 7 Ir at 2.60 to 2.76 Å and 5 La (2 at 3.11, 1 at 3.41 and 2 at 3.42 Å) [icosahedron].", "Formation energy: −0.614 eV per atom, from double hcp La (space group P6_3/mmc) and fcc Ir (space group Fm-3m).", "Magnetism: no moments. No lower state with moments came from a search in r²SCAN, or from a start with high spins in r²SCANh.", "r²SCAN had relaxed the crystal to 18.54 Å³ per atom.", "Band gap (r²SCANh): none, so it is a metal."]}, "run_times": {"this_calculation": ["r²SCAN single point, 14 runs (12 atoms): from 5 s (64 k-points) to 1.9 min (196 k-points, spin-polarised, light settings) on 4 vCPUs, summing to 7.9 min.", "r²SCAN relaxation (12 atoms, 196 k-points, 5 steps): 16 s on 4 vCPUs (Intel Xeon 6975P-C).", "r²SCANh single point, 3 runs (12 atoms, 64 k-points): from 1.8 min to 2.9 min (both of those: spin-polarised) on 16 vCPUs, summing to 6.8 min.", "r²SCANh relaxation (12 atoms, 64 k-points, 4 steps): 4.0 min on 16 vCPUs (Intel Xeon).", "Together these used 3.4 vCPU-hours."]}}